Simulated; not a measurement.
{"molecule": "LiCl", "what": "The cross section and rate for the ionisation of lithium chloride by electrons, with its polarisability, in the gas", "formula": "ClLi", "about": "Each species is calculated as one molecule in vacuum, in its lowest form found. Molecules are chosen to fill series, and some have never been made.", "series": ["The ions of MCl, in the gas", "The ions of LiX, in the gas"], "method": {"structure": "The lowest form found of the neutral, a singlet, from starts that the learned potential OrbMol-v2 proposed. It was relaxed in ωB97X-D3(BJ), in PySCF.", "cross_section": "The binary-encounter-Bethe (BEB) model of Kim and Rudd (Phys. Rev. A 50, 3954), a formula with no fitted constant, on the binding and kinetic energies of Hartree–Fock orbitals from PySCF 2.15.1. Those are in def2-TZVP. The level with the largest share (95%) of the orbital that ωB97X-D3(BJ)'s ion lacks is moved to ωB97M-V's vertical ionisation energy, as is any that lies above that, and the others keep Hartree–Fock's energies, which are often too deep. The rates depend strongly on those levels, so they're rougher than the peak. It's the total over all the ions that a collision gives, but leaves out excitation followed by autoionisation. Orbitals of like energies are listed together. Atoms beyond Ne have that basis uncontracted, and SBKJC core potentials, after Huo and Kim (Chem. Phys. Lett. 319, 576). Ionisation from those cores is left out.", "on_G₀W₀'s_levels": "The same sum, on ωB97X-D3(BJ)'s orbitals in that basis, with their binding energies from PySCF's G₀W₀ (density-fitted, by analytic continuation), and with no level moved. Each estimates a band of the photoelectron spectrum, without spin–orbit coupling, though beyond about 20 eV a real band often breaks up into satellites. Levels that DFT puts deeper than 40 eV only keep DFT's energies, and are marked so. A level's make-up is Löwdin's, in the free atoms' orbitals.", "dipole_and_polarisability": "ωB97M-V without its VV10 term, in PySCF, with all electrons in x2c-TZVPPall and diffuse functions. The polarisability is the electronic part alone, from the dipole in small static fields."}, "checks_against_measurements": ["On 13 measured peak cross sections of main-group molecules (etchants, CO2 and halides of Si, Ga, Ge and Sn), BEB on Hartree–Fock's levels is off by a mean of 1.54 Å² (20.6%), and it misses the limits that were set beforehand (20% in values, 50% in their differences, and 85% of those with the right sign). Its mean signed error is -9.8%, and its largest is 3.71 Å². Its differences between related molecules are 38% off, and 10 of the 11 that are clearly not zero have the right sign. On those 13, BEB on G₀W₀'s levels is off by 22.7%, and misses the limits too. On 7 more (alcohols, oxides of nitrogen and C2H2), which are too few to judge, the two are off by 12.5% and 20.6%, or 16.1% and 19.5% with a rough value for SiMe4.", "The rates, and the cross sections away from the peak, aren't checked.", "On 240 measured photoelectron bands up to 20 eV, of 50 small closed-shell molecules with no metal (matched in order), G₀W₀ is off by a mean of 0.24 eV (1.6%) and at most 1.0 eV, which passes the limit of 3% that was set beforehand. On 58 measured first bands of closed shells, many with heavy atoms, G₀W₀ is off by a mean of 0.15 eV (1.3%) and at most 0.5 eV, which passes the limit of 3% that was set beforehand. Radicals' aren't checked.", "On 16 measured polarisabilities (of hydrides, halides, three metallocenes and OsO4), ωB97M-V is off by a mean of 0.31 Å³ (3.6%), which passes the limit of 6% that was set beforehand, as do its trends. It had no case like this one, so this counts as unchecked."], "vertical_ionisation_energy_eV": {"ωB97M-V": 9.98, "PBE0-D3(BJ)": 9.94, "r²SCAN-D4": 9.97, "B2GP-PLYP-D3(BJ)": 9.91, "CCSD(T)": 9.95}, "Hartree–Fock_orbitals_[binding_eV,kinetic_eV,electrons]": [[10.3, 21.3, 4, "moved to the ionisation energy"], [11.1, 22.8, 2], [26.4, 14.6, 2], [67.5, 98.0, 2]], "BEB_cross_section_Å²": {"10 eV": 0.00498, "12 eV": 0.797, "15 eV": 2.1, "20 eV": 3.66, "30 eV": 5.27, "50 eV": 6.17, "70 eV": 6.08, "100 eV": 5.58, "200 eV": 4.1, "500 eV": 2.28, "1000 eV": 1.35}, "its_peak": {"eV": 55, "Å²": 6.19}, "BEB_rate_coefficient_for_Maxwellian_electrons_m³_per_s": {"kT = 2 eV": {"value": 3.5e-16, "with_the_methods'_highest_and_lowest_ionisation_energies": [3.5e-16, 3.7e-16]}, "kT = 3 eV": {"value": 2.5e-15, "with_the_methods'_highest_and_lowest_ionisation_energies": [2.5e-15, 2.6e-15]}, "kT = 5 eV": {"value": 1.4e-14, "with_the_methods'_highest_and_lowest_ionisation_energies": [1.4e-14, 1.4e-14]}, "kT = 10 eV": {"value": 5.7e-14, "with_the_methods'_highest_and_lowest_ionisation_energies": [5.7e-14, 5.8e-14]}}, "on_G₀W₀'s_levels": {"G₀W₀_levels_[binding_eV,kinetic_eV,electrons,make-up]": [[9.9, 21.4, 4, "99% Cl 3p"], [10.7, 23.1, 2, "96% Cl 3p"], [22.7, 14.8, 2, "95% Cl 3s"], [58.4, 97.9, 2, "100% Li 1s", "DFT's"]], "BEB_cross_section_Å²": {"10 eV": 0.0242, "12 eV": 0.891, "15 eV": 2.22, "20 eV": 3.81, "30 eV": 5.53, "50 eV": 6.46, "70 eV": 6.35, "100 eV": 5.83, "200 eV": 4.28, "500 eV": 2.37, "1000 eV": 1.4}, "its_peak": {"eV": 54, "Å²": 6.48}, "BEB_rate_coefficient_for_Maxwellian_electrons_m³_per_s": {"kT = 2 eV": 3.8e-16, "kT = 3 eV": 2.7e-15, "kT = 5 eV": 1.5e-14, "kT = 10 eV": 6e-14}, "agreement": "Its first level, at 9.93 eV, is 1% below ωB97M-V's vertical ionisation energy without its spin–orbit shift. Its peak is 5% above that on Hartree–Fock's levels, and its rate at kT = 3 eV is 7% above theirs."}, "in_ωB97M-V": {"dipole_moment_D": 7.0, "mean_polarisability_Å³": 4.05}, "atoms_in_ωB97X-D3(BJ)_Å": "Li 0.000 0.000 0.000; Cl -1.259 -1.557 -0.247", "run_times": ["ωB97X-D3(BJ) relaxations of a neutral species, with its vibrations, and its single points in four functionals and with spin–orbit coupling, and its ions at that structure, its Hartree–Fock orbitals and its dipole in small fields, in PySCF (2 atoms): 28 s on 4 vCPUs (AMD EPYC).", "ωB97X-D3(BJ) single points of a neutral and its cation, with the neutral's Hartree–Fock orbitals and G0W0 levels, in PySCF (2 atoms): 9 s on 4 vCPUs (AMD EPYC)."]}